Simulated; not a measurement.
{"material": "amorphous Co₇₁Ta₁₈P₁₁", "nominal_atomic_percent": {"Co": 71.0, "P": 11.0, "Ta": 18.0}, "how_its_cells_were_made": "The learned potential PET-OMat-S 1.0 cooled 4 melts of about 100 atoms (starting temperature 2000 to 2400 K) at 22 to 27 K/ps, with its pressure corrected to DFT's, to 45% of their starting temperature, and then to 300 K in a few ps. VASP, in r²SCAN at one k-point, with collinear spin from a ferromagnetic start, then relaxed each glass's atoms and volume at 0 K. So fast a quench leaves more disorder than a real glass has, and the composition may really crystallise or unmix.", "cell": "Number 3 of 4. One cell's values scatter about the glass's.", "atoms_in_the_cell": {"Co": 71, "P": 11, "Ta": 18}, "structure": {"method": "A learned potential's quench, relaxed in r²SCAN by VASP.", "cubic_cell_side_angstrom": 10.637, "positions_angstrom": {"Co": [[6.5, 3.91, 4.99], [3.4, 8.18, 8.48], [9.27, 6.76, 4.09], [2.78, 8.67, 6.26], [9.93, 0.63, 7.21], [4.32, 4.02, 6.0], [9.03, 5.6, 9.89], [4.53, 0.78, 3.49], [6.74, 10.37, 5.09], [6.46, 3.04, 7.38], [3.24, 5.79, 2.28], [0.59, 5.56, 3.09], [7.65, 7.59, 2.24], [6.8, 2.16, 9.7], [2.99, 0.37, 5.52], [9.12, 0.51, 4.7], [0.78, 2.24, 8.48], [3.55, 1.14, 1.21], [2.13, 3.6, 2.54], [6.25, 9.61, 2.81], [10.63, 5.33, 5.72], [5.86, 3.96, 0.76], [5.04, 1.19, 8.44], [7.21, 8.53, 6.44], [5.07, 6.61, 8.97], [6.03, 9.02, 8.6], [2.72, 2.6, 4.79], [1.83, 7.71, 2.35], [8.14, 8.79, 4.1], [4.69, 10.03, 7.05], [6.86, 4.64, 9.1], [5.24, 7.13, 2.15], [5.91, 5.39, 6.99], [10.35, 3.65, 10.44], [2.59, 5.16, 4.52], [0.44, 8.89, 7.53], [3.32, 3.96, 0.52], [5.13, 7.68, 6.53], [10.4, 4.88, 8.14], [1.34, 6.79, 7.59], [8.02, 2.12, 5.93], [6.87, 6.22, 0.38], [7.41, 6.32, 5.46], [2.91, 1.81, 9.64], [10.29, 3.29, 2.38], [9.12, 8.05, 0.13], [2.71, 5.76, 9.18], [3.47, 7.59, 0.24], [10.46, 9.13, 3.67], [3.49, 7.46, 4.16], [7.75, 10.49, 10.08], [9.36, 9.24, 5.97], [0.76, 10.2, 5.56], [8.87, 1.76, 0.6], [10.24, 2.98, 6.3], [7.54, 3.33, 2.29], [9.46, 7.05, 6.73], [6.05, 7.74, 4.27], [3.2, 2.13, 7.24], [2.25, 9.63, 3.82], [3.44, 6.2, 6.68], [0.63, 9.55, 1.33], [6.9, 1.62, 3.78], [6.86, 5.53, 3.11], [4.24, 10.04, 9.83], [8.31, 4.64, 6.9], [4.96, 5.69, 4.53], [0.34, 0.73, 3.12], [8.79, 9.04, 8.34], [1.35, 8.21, 9.95], [4.59, 9.45, 4.78]], "P": [[10.25, 7.59, 2.11], [1.25, 1.61, 6.35], [2.18, 10.34, 10.61], [1.74, 3.8, 9.6], [8.91, 1.7, 2.82], [2.44, 1.29, 3.04], [4.62, 5.76, 0.36], [10.2, 7.22, 8.95], [4.78, 2.29, 10.57], [0.8, 3.74, 4.36], [8.03, 3.75, 0.11]], "Ta": [[7.52, 6.93, 8.46], [9.03, 5.46, 1.7], [6.28, 0.97, 1.38], [1.91, 4.2, 6.92], [5.21, 1.7, 5.75], [4.42, 3.98, 8.69], [1.0, 1.84, 0.81], [8.9, 4.12, 4.38], [4.73, 3.39, 3.07], [7.36, 0.35, 7.61], [6.36, 8.66, 0.34], [2.19, 10.56, 8.05], [1.03, 7.44, 5.02], [10.21, 10.6, 9.7], [8.93, 2.69, 8.52], [1.17, 5.75, 0.64], [3.91, 9.38, 1.92], [8.81, 10.02, 1.84]]}}, "density": {"method": "The volume that VASP's r²SCAN gave after the learned potential's quench.", "known_error": "Against 31 measured amorphous metals it was 3% high on average, and its root-mean-square error in a change was 9%.", "g_per_cm3": 10.7}}